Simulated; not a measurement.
{"formula": "LuCu5", "space_group": "F-43m", "property": "optical response and colour of a metal", "method": {"name": "r²SCAN", "program": "our DFT code", "known_error": "In our tests on 21 metals, its reflectance near 633 nm missed the measured one by 4 percentage points in the median, but by 19 to 28 in copper, TiN and AuAl₂, and in an earlier test by 38 in VN."}, "notes": ["The spectrum is that of independent particles, without local fields or spin–orbit coupling. The free electrons' damping isn't calculated, but taken as 0.1 eV. The transitions between bands are smeared by 0.1 eV, and their lifetimes, which would smooth peaks and dips, are left out.", "A reflectance is a flat surface's at normal incidence, and the colour is that of its mirror reflection in daylight. They and ε are means over polarisations. The film is free-standing and has that mean ε, and the sunlight is AM1.5G. The sphere is far smaller than the wavelength, and a value for a range is a mean over photon energy. The dip is the lowest clear local minimum from 390 to 750 nm, and its place is only rough.", "r²SCAN puts the filled d bands of Cu too high, so any transitions from them begin too low, in a true metal by some tenths of an eV.", "The lowest plasmon is taken as the first energy at which ε₁ rises through zero with an ε₂ under 2, or under 5 if that zero is sharp. The strongest peak of energy loss can lie far higher. Over 8 eV ε₁ often grazes zero, so the plasmon can be many eV wide, and another zero could have counted. Its energy hasn't been tested against measurement."], "values": {"unscreened_plasma_energy_of_free_electrons_eV": 4.11, "lowest_plasmon_eV": 9.73, "interband_onset_eV": null, "reflectance_percent": {"450 nm": 57, "550 nm": 62, "633 nm": 60, "650 nm": 58}, "permittivity_at_633_nm": {"ε1": -4.8, "ε2": 23}, "dip_in_reflectance": {"wavelength_nm": 740, "reflectance_percent": 50}, "interband_ε2": {"0.5 eV": 167, "0.75 eV": 62, "1 eV": 21, "1.25 eV": 11, "1.5 eV": 12, "2 eV": 22, "3 eV": 8.3, "5 eV": 7.2}, "plasmonic_quality_−ε1/ε2_at_633_nm": 0.21, "colour_CIELAB": {"L*": 83, "a*": -2, "b*": 4, "C*": 4}, "sunlight_absorbed_by_an_opaque_piece_percent": 34, "daylight_through_a_10_nm_film_percent": 25, "absorption_of_a_small_sphere_in_water_um2_per_um3": {"400 to 700 nm": 20, "700 to 1350 nm": 6.5}, "mean_interband_ε2_from_800_to_2500_nm": 41}, "structure": {"cell": {"a": 6.906}, "sites": [["Lu", "4a", 0, 0, 0], ["Cu", "4c", 0.25, 0.25, 0.25], ["Cu", "16e", 0.624, 0.624, 0.624]], "relaxed_in": "r²SCAN", "starting_structure": "a calculated one from the Materials Project"}, "ground_state": {"method": "r²SCAN", "program": "our DFT code", "energy_above_hull_meV_per_atom": 0, "magnetic_order": "none"}, "notes_on_the_results": {"notes": ["The mean ε₁ first rises through zero at 1.70 eV, but with an ε₂ of 16 that is too damped to count as a plasmon. The lowest zero that is sharp, or has little loss, is the plasmon at 9.73 eV.", "Up to 8 eV, the mean ε₂ of the transitions between bands has local peaks of 23 at 1.9 eV and 10 at 4.3 eV. It is already over 1 at 0.3 eV, the lowest energy that is looked at, so no onset is given. A clear window, in which it stays under 1 just above the plasmon, is looked for only where the plasmon lies under 5 eV.", "Between 0.5 and 5 eV, a small sphere of it in water absorbs with its most prominent peak at 3.45 eV, where its cross-section for each volume is 51 μm² per μm³ and ε is −1.7 + 6.7i. By 5 eV that cross-section has risen further, to 67. The sphere's plasmon needs ε₁ near −3.5 and a small ε₂.", "The remaining notes are on the crystal's structure and ground state.", "An estimate puts this formula's other structure higher. It rests on a stored DFT result in VASP's r²SCAN, shifted by a fit to the scale of our DFT code's r²SCAN. Only the shift depends on a structure that a learned potential relaxed."]}, "run_times": {"this_property": ["Our DFT code, r²SCAN single point with independent-particle optics (6 atoms, 9×9×9 k-mesh, 32 empty bands): 18 min on 4 vCPUs (AMD EPYC)."]}}